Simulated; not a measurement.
{"material": "amorphous Al₅₁Si₄₉ oxide", "family": "silicate glasses and oxynitrides", "design": {"base": "Al", "second": "Si", "second_percent": 49, "third": null, "third_percent": 0, "fourth": null, "fourth_percent": 0, "nitrogen": 0}, "nominal_atomic_percent": {"Al": 18.58, "O": 63.57, "Si": 17.85}, "method": "One cell of this glass, which learned potentials quenched from the melt and DFT then relaxed. One cell's values scatter about the glass's. Springs kept the hot anions from pairing. So fast a quench leaves more disorder than a real glass has, and the composition may really crystallise or unmix. VASP then calculated the cells in r²SCAN+rVV10 at one k-point, without spin. A cell counts as relaxed if no force is over 0.15 eV/Å. A learned potential proposes how the ions follow a strain or a field, and directions in which it slides are pinned. That can leave one cell's modulus a fifth too high. The moduli are Voigt's averages, an upper bound. Neighbours are counted within 1.32 times the cation's usual distance to its three nearest anions, and their means are over the cations. The mean bond length averages each kind of bond's median. The formation energy is from the elements' crystals and molecules, whose runs had their own cutoff and k-meshes, with no correction. The electrons' responses are plain r²SCAN's. The spectrum is of independent electrons on a finer mesh, with the empty bands raised by HSE06's shift. Tauc's line is fitted where α is 30,000 to 200,000 per cm, and no gap is given where it ends well below the cells' lowest transitions. The index is at 633 nm, from ε∞ in a finite field, with that spectrum's dispersion.", "check_against_measurements": {"summary": "Against measurements on dense films and bulk glasses of oxides and oxynitrides, this method's mean error, and its root-mean-square error in a change, were: density 1% low and 5% (45 cases); Young's modulus 18% low and 21% (29 cases); index 1% high and 3% (34 cases); dielectric constant κ 3% low and 37% (76 cases); Tauc gap 13% low and 23% (31 cases, and 1 with no value). Over amorphous materials of all sorts, they were 1% high and 2% for 50 bond lengths, and 1% high and 13% for 53 coordination numbers. No formation energy or thermal conductivity was compared.", "properties": {"density": {"bar": "met", "least_change_taken_as_resolved": "12%"}, "Young's modulus": {"bar": "missed, with an error in a change of 21% (23% among films), against a bar of 11% and 64% for predicting no change", "least_change_taken_as_resolved": "26%"}, "refractive index": {"bar": "missed, with an error in a change of 4.1% among films, against a bar of 3.5% and 19% for predicting no change", "least_change_taken_as_resolved": "7%"}, "dielectric constant κ": {"bar": "missed, with an error in a change of 37% (45% among films), against a bar of 15% and 90% for predicting no change", "least_change_taken_as_resolved": "57%"}, "Tauc gap": {"bar": "missed, with an error in a change of 23%, against a bar of 9% and 39% for predicting no change", "least_change_taken_as_resolved": "26%"}, "mean bond length": {"bar": "missed, with an error in a change of 2.7% among films, against a bar of 2% and 22% for predicting no change", "least_change_taken_as_resolved": "4%"}, "mean coordination number": {"bar": "missed, with an error in a change of 13% (15% among films), against a bar of 10% and 69% for predicting no change", "least_change_taken_as_resolved": "17%"}}}, "atoms_in_the_cell": {"Al": 18, "O": 61, "Si": 17}, "density_g_per_cm3": 2.583, "youngs_modulus_gpa": 94.225, "mean_coordination": 4.229, "mean_bond_length_angstrom": 1.717, "formation_energy_ev_per_atom": -3.047, "bulk_modulus_gpa": 64.961, "shear_modulus_gpa": 37.443, "failures": [], "structure_from_the_learned_potential": {"cubic_cell_side_angstrom": 10.786, "positions_angstrom": {"Al": [[9.661, 3.322, 9.332], [6.831, 8.963, 9.616], [7.624, 10.744, 4.067], [10.633, 0.308, 0.889], [7.676, 10.148, 1.048], [9.124, 0.527, 8.989], [6.318, 1.727, 7.671], [6.92, 3.106, 4.751], [2.109, 5.008, 2.823], [4.815, 1.057, 1.367], [0.45, 6.83, 7.911], [2.006, 4.271, 5.363], [2.148, 4.79, 10.069], [7.527, 9.979, 6.641], [0.954, 9.878, 8.736], [3.799, 7.161, 1.231], [6.444, 7.985, 2.244], [2.773, 7.68, 9.45]], "O": [[3.006, 5.506, 5.98], [3.586, 8.627, 10.752], [0.613, 1.83, 1.2], [7.193, 6.807, 3.29], [10.702, 10.776, 9.904], [5.61, 2.43, 9.053], [1.754, 5.545, 8.363], [4.872, 10.719, 2.676], [7.746, 0.568, 7.726], [0.683, 3.611, 9.841], [6.994, 7.078, 9.407], [2.465, 9.474, 2.826], [7.755, 4.646, 4.952], [8.917, 0.726, 1.364], [5.513, 6.643, 0.943], [4.305, 4.542, 7.936], [8.833, 10.081, 5.39], [7.555, 8.569, 7.671], [9.619, 3.92, 6.349], [1.463, 4.399, 1.304], [10.302, 1.411, 5.61], [7.906, 5.721, 0.555], [9.046, 4.986, 2.802], [6.381, 10.34, 5.309], [10.136, 2.049, 8.12], [9.554, 6.873, 8.361], [3.861, 0.522, 0.066], [6.561, 0.882, 0.808], [3.721, 7.176, 8.067], [4.731, 8.23, 2.665], [7.517, 3.222, 1.435], [3.976, 9.744, 4.938], [8.201, 10.069, 9.998], [1.281, 3.148, 6.432], [10.669, 10.188, 7.317], [3.418, 3.624, 10.139], [7.521, 9.601, 2.757], [7.031, 3.058, 6.619], [2.769, 6.349, 10.629], [5.427, 3.718, 4.186], [0.594, 10.043, 4.645], [7.495, 5.91, 6.994], [5.853, 4.746, 9.992], [5.362, 9.759, 9.197], [0.677, 7.056, 6.221], [6.776, 8.711, 0.63], [2.78, 3.641, 3.864], [9.403, 6.639, 4.774], [7.542, 1.665, 4.046], [8.576, 1.992, 10.024], [5.034, 0.788, 6.953], [2.685, 10.074, 8.852], [0.628, 7.717, 3.553], [3.037, 6.334, 2.513], [9.739, 3.888, 0.546], [8.479, 4.26, 8.529], [0.931, 5.256, 4.235], [4.211, 1.514, 4.654], [0.08, 9.801, 1.986], [4.323, 2.524, 2.1], [1.096, 8.108, 8.948]], "Si": [[10.379, 10.593, 5.762], [0.924, 9.272, 3.239], [7.865, 1.835, 0.707], [4.233, 2.817, 3.662], [10.566, 2.636, 6.628], [0.231, 6.697, 4.735], [8.007, 7.01, 8.034], [8.499, 4.514, 1.4], [6.49, 6.025, 10.624], [3.937, 10.056, 9.898], [4.002, 9.54, 3.301], [4.814, 0.249, 5.474], [3.293, 5.733, 7.516], [8.254, 5.848, 3.973], [4.764, 3.762, 9.297], [0.508, 3.297, 0.672], [8.109, 4.357, 6.904]]}}, "structure_relaxed_by_dft": {"cubic_cell_side_angstrom": 10.762, "positions_angstrom": {"Al": [[9.635, 3.316, 9.317], [6.825, 8.944, 9.584], [7.596, 10.714, 4.05], [10.609, 0.301, 0.879], [7.668, 10.113, 1.042], [9.104, 0.53, 8.967], [6.309, 1.719, 7.668], [6.896, 3.093, 4.748], [2.093, 5.013, 2.822], [4.809, 1.056, 1.362], [0.451, 6.815, 7.902], [2.004, 4.254, 5.352], [2.148, 4.783, 10.055], [7.501, 9.955, 6.624], [0.954, 9.859, 8.704], [3.788, 7.155, 1.225], [6.431, 7.965, 2.237], [2.772, 7.673, 9.425]], "O": [[3.016, 5.483, 5.959], [3.593, 8.616, 10.724], [0.62, 1.817, 1.2], [7.18, 6.785, 3.282], [10.684, 10.759, 9.871], [5.609, 2.407, 9.061], [1.757, 5.536, 8.343], [4.849, 10.701, 2.677], [7.729, 0.564, 7.709], [0.685, 3.605, 9.813], [6.972, 7.062, 9.384], [2.452, 9.452, 2.807], [7.748, 4.621, 4.943], [8.899, 0.727, 1.368], [5.495, 6.624, 0.949], [4.306, 4.518, 7.923], [8.8, 10.064, 5.368], [7.544, 8.552, 7.658], [9.613, 3.923, 6.342], [1.464, 4.397, 1.3], [10.273, 1.412, 5.588], [7.9, 5.722, 0.559], [9.05, 4.982, 2.801], [6.353, 10.312, 5.292], [10.106, 2.038, 8.105], [9.532, 6.848, 8.342], [3.848, 0.531, 0.063], [6.543, 0.872, 0.814], [3.729, 7.16, 8.051], [4.723, 8.21, 2.663], [7.498, 3.224, 1.441], [3.945, 9.724, 4.935], [8.191, 10.048, 9.979], [1.297, 3.129, 6.429], [10.645, 10.156, 7.29], [3.417, 3.617, 10.14], [7.5, 9.562, 2.748], [7.017, 3.04, 6.609], [2.77, 6.34, 10.602], [5.41, 3.724, 4.186], [0.589, 10.028, 4.615], [7.458, 5.895, 6.969], [5.857, 4.724, 9.976], [5.364, 9.751, 9.161], [0.689, 7.056, 6.216], [6.754, 8.685, 0.619], [2.769, 3.645, 3.843], [9.374, 6.62, 4.794], [7.5, 1.657, 4.021], [8.553, 1.989, 10.003], [5.017, 0.805, 6.936], [2.686, 10.044, 8.817], [0.603, 7.694, 3.542], [2.995, 6.357, 2.505], [9.723, 3.871, 0.546], [8.453, 4.257, 8.514], [0.924, 5.243, 4.24], [4.178, 1.521, 4.639], [0.066, 9.754, 1.956], [4.33, 2.531, 2.085], [1.094, 8.092, 8.938]], "Si": [[10.349, 10.568, 5.737], [0.911, 9.242, 3.217], [7.84, 1.834, 0.712], [4.219, 2.825, 3.646], [10.55, 2.627, 6.618], [0.227, 6.683, 4.738], [7.982, 6.985, 8.015], [8.491, 4.511, 1.401], [6.478, 6.013, 10.606], [3.939, 10.044, 9.864], [3.983, 9.512, 3.297], [4.79, 0.255, 5.459], [3.298, 5.716, 7.497], [8.24, 5.829, 3.972], [4.761, 3.743, 9.291], [0.518, 3.285, 0.67], [8.091, 4.348, 6.885]]}}, "run_times": ["melt and quench on the learned potential PET-MAD-S 1.6, 2 runs (99 atoms): 3,460 to 3,721 s each on 4 vCPUs (Intel Xeon).", "r²SCAN+rVV10 relaxation in VASP, 6 runs (96 to 99 atoms): 230 to 810 s each on 16 vCPUs (AMD EPYC, Intel Xeon).", "r²SCAN response to a field in VASP, 4 runs (96 to 99 atoms): 563 to 1,043 s each on 16 vCPUs (AMD EPYC, Intel Xeon).", "r²SCAN+rVV10 force constants in VASP, 4 runs (96 to 99 atoms): 433 to 552 s each on 16 vCPUs (AMD EPYC, Intel Xeon).", "r²SCAN+rVV10 elastic constants in VASP, 6 runs (96 to 99 atoms): 531 to 950 s each on 16 vCPUs (AMD EPYC, Intel Xeon).", "HSE06 levels in VASP, 4 runs (96 to 99 atoms): 93 to 117 s each on 16 vCPUs (AMD EPYC, Intel Xeon).", "r²SCAN optical spectrum in VASP, 4 runs (96 to 99 atoms): 354 to 503 s each on 16 vCPUs (AMD EPYC, Intel Xeon).", "melt and quench on the learned potential PET-MAD-S 1.6 (with VASP's single points, to correct its pressure), 4 runs (96 atoms): 4,427 to 5,344 s each on 4 vCPUs (AMD EPYC, Intel Xeon)."]}